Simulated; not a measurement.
{"material": "SrIrGe3", "space_group": "I4mm (107)", "method": "Plane-wave PAW DFT in our DFT code, on a perfect, fully ordered crystal, which may really be disordered, or stable only at another pressure or temperature. The main method, r²SCAN, relaxed it at 0 K within its space group, and searched its primitive cell for a lower electronic or magnetic state. Its Fermi surface is in r²SCAN, PBEsol, LAK (the meta-GGA of Lebeda, Aschebrock and Kümmel), HSE06 and r²SCAN with spin–orbit coupling, all from that structure and any moments, with no further search. Spin–orbit coupling is left out unless it's named. The interpolated bands were cut into sheets at a row of energies, for a thermal mean at 295 K, and Chambers's formula was summed over the electrons' semiclassical orbits on them, without magnetic breakdown. Except in any section on phonons, the scattering isn't calculated. Every state is assumed to have either the same mean free path λ or the same relaxation time, whose size then cancels from the weak-field Hall coefficient.", "definitions": "The Hall tensor R is that of E = (R B) × J, and is negative for electrons. Its mean is a third of its trace. The Hall density is 1/|eR|, from that mean, and counts the carriers only for a single round pocket. ρλ is the resistivity times an equal path, and its mean is that of the mean conductivity. The Hall mobility is the size of the mean R over the mean resistivity, so in an anisotropic metal it mixes directions. It's left out where the anisotropy is extreme, or puts it above the mobility for every choice of axes. The ballistic conductance is per area of the named plane. x lies along a, y in the plane of a and b, and z at right angles to both.", "tests": "Our tests, as shares of a Hall tensor's largest component (or of 0.5e-10 m³/C, if that is more), for assumed scattering: in the main method, finer meshes and sheets moved about 4,000 metals' tensors at 0 K by a median 0.3%, about one in 100 by over 10%, and the worst by 56%. Our own sum over the triangles stands in for the orbits where the usual sheets failed, where ρλ differs over tenfold between directions, or where the tensors at 0 and 295 K lie very far apart. In PBEsol, VASP with BoltzTraP2 repeated 131 cells of up to 8 atoms within a median 2.5% for equal paths and 5% for equal times, though a tenth were over about 20% off, and the worst 73%. The finer settings moved the mean transverse magnetoresistance at 100 T nm by a median 0.3% of itself and up to 20%, where it's over 0.001%. HSE06's k-mesh is twice as coarse as the others', and neither it nor the phonons' meshes were tested.", "lab_check": "Our Hall coefficients missed their lab check, which was fixed beforehand for equal paths. In 15 nonmagnetic compounds at room temperature, two of them silicides and none an aluminide, the main method's differed from the measured ones by a median 59%, with one sign wrong, and 5 of 14 elements' signs were wrong too. For equal times the compounds' differed by 57%, with no sign wrong. With the phonons' own scattering they differed by 39%, with no sign wrong, in the 14 that gave a value. Most of the measurements are of films or were read off figures, and three doubtful ones were left out. Other studies of three of our worst misses, which we looked for only afterwards, differ from those used by up to tenfold and lie nearer to ours, so these figures may overstate our errors up to twofold.", "series": ["Crystals in I4mm with 1+2 Ge, 1 Ir and 1 X in the primitive cell: Hall coefficients", "Crystals in I4mm with 1+2 Ge, 1 Sr and 1 X in the primitive cell: Hall coefficients"], "doubts": ["Some of these results are doubtful; see the notes after them."], "with_the_phonons'_scattering": "Its phonons weren't calculated, so its stability is unchecked too.", "Hall_coefficient_at_295_K_for_assumed_scattering_1e-10_m3_C": {"r²SCAN": {"equal_mean_free_paths": {"field along a": -1.31, "field along c": 2.06, "mean": -0.189}, "equal_relaxation_times": {"field along a": 2.07, "field along c": 4.89, "mean": 3.01}}, "PBEsol": {"equal_mean_free_paths": {"field along a": -0.901, "field along c": 1.51, "mean": -0.099}, "equal_relaxation_times": {"field along a": 1.99, "field along c": 4.43, "mean": 2.81}}, "LAK": {"equal_mean_free_paths": {"field along a": -1.29, "field along c": 1.86, "mean": -0.236}, "equal_relaxation_times": {"field along a": 1.96, "field along c": 4.59, "mean": 2.83}}, "HSE06": {"equal_mean_free_paths": {"field along a": -0.335, "field along c": 0.871, "mean": 0.067}, "equal_relaxation_times": {"field along a": 2.11, "field along c": 3.98, "mean": 2.73}}, "r²SCAN with spin–orbit coupling": {"equal_mean_free_paths": {"field along a": -0.416, "field along c": 1.38, "mean": 0.181}, "equal_relaxation_times": {"field along a": 2.58, "field along c": 3.9, "mean": 3.02}}}, "its_mean_for_equal_paths": {"sign": "The methods disagree on its sign.", "range_across_methods_1e-10_m3_C": 0.417, "as_percent_of_their_mean_size": 270.0, "equal_times_give_the_opposite_sign_in": ["r²SCAN", "PBEsol", "LAK"]}, "from_that_mean": {"r²SCAN with spin–orbit coupling": {"sign": "as of holes", "Hall_density_1e22_per_cm3": 34.5, "Hall_density_per_atom": 6.99, "Hall_mobility_for_each_nm_of_path_cm2_V_s": 0.0904}}, "by_band_in_r²SCAN_for_equal_paths": {"about": "The bands near the Fermi level, upwards in energy, but for those with next to no part. Two that a screw axis sticks together on a face of the zone count as one.", "bands": [{"percent_of_the_conductivity": 0.0, "part_of_the_mean_Hall_coefficient_1e-10_m3_C": 0.009}, {"percent_of_the_conductivity": 17.6, "part_of_the_mean_Hall_coefficient_1e-10_m3_C": 1.53}, {"percent_of_the_conductivity": 71.1, "part_of_the_mean_Hall_coefficient_1e-10_m3_C": 0.803}, {"percent_of_the_conductivity": 11.3, "part_of_the_mean_Hall_coefficient_1e-10_m3_C": -2.53}]}, "magnetoresistance": {"about": "The rise of the resistivity in a field, in % and to no finer than 0.001, for equal paths. It depends only on the field times the path. A mean is over fields and currents along x, y and z. These values have no lab check.", "transverse_mean": {"r²SCAN": {"100 T nm": 0.74, "1000 T nm": 29.0}, "PBEsol": {"100 T nm": 0.79, "1000 T nm": 30.0}, "LAK": {"100 T nm": 0.7, "1000 T nm": 28.0}, "HSE06": {"100 T nm": 0.68, "1000 T nm": 28.0}, "r²SCAN with spin–orbit coupling": {"100 T nm": 0.82, "1000 T nm": 29.0}}, "longitudinal_mean": {"r²SCAN": {"100 T nm": 0.3, "1000 T nm": 11.0}, "PBEsol": {"100 T nm": 0.32, "1000 T nm": 11.0}, "LAK": {"100 T nm": 0.27, "1000 T nm": 9.9}, "HSE06": {"100 T nm": 0.2, "1000 T nm": 8.4}, "r²SCAN with spin–orbit coupling": {"100 T nm": 0.32, "1000 T nm": 11.0}}, "in_r²SCAN_at_100_T_nm": {"field along x": {"current along x": 0.41, "current along y": 1.2, "current along z": 0.65}, "field along y": {"current along x": 1.2, "current along y": 0.41, "current along z": 0.65}, "field along z": {"current along x": 0.4, "current along y": 0.4, "current along z": 0.1}}}, "Fermi_surface": {"r²SCAN": {"rho_lambda_1e-16_ohm_m2": {"along a": 24.3, "along c": 14.3, "mean": 19.7}, "mean_speed_1e5_m_s": 6.74, "ballistic_conductance_1e15_S_m2": {"(001)": 0.448, "(100)": 0.328, "(110)": 0.321, "(101)": 0.366, "(111)": 0.34}}, "PBEsol": {"rho_lambda_1e-16_ohm_m2": {"along a": 24.2, "along c": 14.6, "mean": 19.8}, "mean_speed_1e5_m_s": 6.48, "ballistic_conductance_1e15_S_m2": {"(001)": 0.441, "(100)": 0.327, "(110)": 0.322, "(101)": 0.365, "(111)": 0.341}}, "LAK": {"rho_lambda_1e-16_ohm_m2": {"along a": 24.3, "along c": 14.1, "mean": 19.6}, "mean_speed_1e5_m_s": 6.87, "ballistic_conductance_1e15_S_m2": {"(001)": 0.45, "(100)": 0.327, "(110)": 0.321, "(101)": 0.367, "(111)": 0.341}}, "HSE06": {"rho_lambda_1e-16_ohm_m2": {"along a": 24.7, "along c": 14.8, "mean": 20.2}, "mean_speed_1e5_m_s": 7.62, "ballistic_conductance_1e15_S_m2": {"(001)": 0.435, "(100)": 0.321, "(110)": 0.315, "(101)": 0.357, "(111)": 0.333}}, "r²SCAN with spin–orbit coupling": {"rho_lambda_1e-16_ohm_m2": {"along a": 24.9, "along c": 14.4, "mean": 20.0}, "mean_speed_1e5_m_s": 6.37, "ballistic_conductance_1e15_S_m2": {"(001)": 0.444, "(100)": 0.32, "(110)": 0.314, "(101)": 0.36, "(111)": 0.335}}}, "at_0_K": {"Hall_coefficient_1e-10_m3_C": {"r²SCAN": {"equal_mean_free_paths": {"field along a": -1.75, "field along c": 2.16, "mean": -0.447}, "equal_relaxation_times": {"field along a": 2.05, "field along c": 5.08, "mean": 3.06}}}, "largest_change_of_a_component_with_finer_meshes_and_sheets_in_r²SCAN": {"equal_mean_free_paths": {"1e-10_m3_C": 0.004, "percent_of_the_largest_component": 0.2}, "equal_relaxation_times": {"1e-10_m3_C": 0.005, "percent_of_the_largest_component": 0.1}}}, "copper_calculated_likewise": {"Hall_coefficient_at_295_K_1e-10_m3_C": {"with_the_phonons'_scattering": {"r²SCAN": -0.399, "PBEsol": -0.389, "RPBE": -0.477}, "equal_mean_free_paths": {"r²SCAN": -0.357, "PBEsol": -0.358, "LAK": -0.35, "HSE06": -0.375}, "equal_relaxation_times": {"r²SCAN": -0.452, "PBEsol": -0.453, "LAK": -0.444, "HSE06": -0.472}}, "transverse_magnetoresistance_at_100_T_nm_percent": {"r²SCAN": 0.027, "PBEsol": 0.027, "LAK": 0.027, "HSE06": 0.028}}, "structure_in_r²SCAN": {"conventional_cell": {"lengths_A": [4.478, 4.478, 10.1009], "angles_deg": [90.0, 90.0, 90.0]}, "primitive_vectors_A": [[-2.239, 2.239, 5.0505], [2.239, -2.239, 5.0505], [2.239, 2.239, -5.0505]], "fractional_sites": [["Sr", 0.0, 0.0, 0.0], ["Ir", 0.3501, 0.3501, 0.0], ["Ge", 0.5881, 0.5881, 0.0], ["Ge", 0.746, 0.246, 0.5], ["Ge", 0.246, 0.746, 0.5]]}, "notes_on_the_results": {"doubts": ["The mean Hall coefficient's sign depends on the scattering: r²SCAN's for equal paths is the opposite of that for equal times, and so may be wrong.", "In r²SCAN its bands' parts of the mean Hall coefficient for equal paths nearly cancel, so unequal scattering could change even its sign."]}, "run_times": ["r²SCAN relaxation of the crystal, with a search for lower electronic states, in our DFT code (5 atoms): 382 s on 32 vCPUs (AMD EPYC).", "r²SCAN Fermi sheets at 295 K, with their orbits in a magnetic field, in our DFT code (5 atoms): 99 s on 16 vCPUs (Intel Xeon).", "r²SCAN Fermi sheets at 0 K, with their orbits in a magnetic field, in our DFT code, 2 runs (5 atoms): 75 to 112 s each on 16 vCPUs (Intel Xeon).", "PBEsol Fermi sheets at 295 K, with their orbits in a magnetic field, in our DFT code (5 atoms): 105 s on 16 vCPUs (AMD EPYC 9755).", "LAK Fermi sheets at 295 K, with their orbits in a magnetic field, in our DFT code (5 atoms): 88 s on 16 vCPUs (AMD EPYC).", "HSE06 Fermi sheets at 295 K, with their orbits in a magnetic field, in our DFT code (5 atoms): 131 s on 16 vCPUs (AMD EPYC 9755).", "r²SCAN with spin–orbit coupling Fermi sheets at 295 K, with their orbits in a magnetic field, in our DFT code (5 atoms): 167 s on 16 vCPUs (Intel Xeon)."]}